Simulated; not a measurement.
{"formula": "FeTaO4", "space_group": "P2/c", "property": "lattice thermal conductivity", "of": {"temperature_K": 600}, "method": {"name": "the phonons' Boltzmann equation with three-phonon, four-phonon and isotope scattering but none by spins, and wave-like tunnelling between branches, on forces from r²SCAN+U", "program": "The DFT code, phono3py 4.13 and FourPhonon 1.3, with our own scripts for the force constants", "known_error": "In our test of r²SCAN near 300 K on 7 crystals with such strongly damped phonons, it was typically a factor of 1.4 from the measured value, and mostly too low. None of those was a metal or a magnet, or held hydrogen."}, "notes": ["The crystal is taken as perfectly ordered, and any mixing of its elements on one kind of site, as in a solid solution, would usually lower the conductivity, and greatly if their masses differ widely.", "The conductivity is a mean over directions, for the perfect lattice as it is at 0 K, whether or not that survives to this temperature.", "The force constants were fitted to the forces in 58 randomly displaced supercells, with Born charges found by perturbation theory with PBEsol+U, on the crystal as relaxed in that, with a U of 3.5 eV on Fe.", "The forces are those of the antiferromagnetic state that was calculated, at 0 K. Heat that the spins carry is left out, and so is their scattering of phonons. That scattering would lower the lattice's part, above all where the spins are disordered. In our test at 300 K, MnF₂, MnO and MnTe, and NiO and Fe₂O₃ with a U, came out at 0.7 to 1.4 times their measured conductivities, but Cr₂O₃ at 3.4 times.", "The strongest bonds set the cubic forces' share, which says little of a loosely held atom.", "The carriers' medians are weighted by the heat that each mode carries, and that of the free path needn't be the product of the other two. These medians follow whichever modes still carry the heat, so more scattering can raise them.", "Branches are counted from the lowest at each wavevector.", "The phonons' mesh has 729 wavevectors, and a listed mode's share of the heat is that of all its equivalent wavevectors together. The modes nearest Γ also stand for the longer waves that the mesh misses, so their shares, and those of the lowest frequencies, depend on the mesh.", "Tunnelling between branches is in the conductivity, and is left out of the shares of the heat and of the medians.", "The heat capacity and the diffusivity too are the vibrations' alone.", "Wavevectors q are in the reciprocal axes of the conventional cell.", "The values leave out spin–orbit coupling.", "The remaining notes are on the crystal's structure and ground state.", "In our tests on oxides, the gap in r²SCAN with a U missed measured ones by 0.5 eV on average, and was about as often too wide as too narrow.", "r²SCAN+U can choose the wrong magnetic order, or give one to a crystal that really has none."], "caution": "Some of these results are doubtful; see the notes after them.", "values": {"conductivity_W_per_m_K": 4.6, "conductivity_by_axis_W_per_m_K": {"a": 4.9, "b": 3.3, "c": 5.5}, "isotopically_pure_conductivity_W_per_m_K": 4.6, "conductivity_in_100_nm_grains_W_per_m_K": 3.6, "conductivity_by_axis_within_one_100_nm_grain_W_per_m_K": {"a": 3.8, "b": 2.6, "c": 4.4}, "frequency_below_which_heat_is_carried_in_100_nm_grains_cm-1": {"50%": 89, "90%": 341}, "percent_of_heat_by_the_lowest_three_branches_in_100_nm_grains": 60, "lattice_thermal_diffusivity_mm2_per_s": 1.3, "isochoric_heat_capacity_MJ_per_m3_K": 3.49, "heat_carriers": {"median_free_path_nm": 17, "median_speed_km_per_s": 2.9, "median_lifetime_ps": 5.3, "percent_of_heat_capacity_that_carries_half_the_heat": 0.78}, "frequency_below_which_heat_is_carried_cm-1": {"50%": 70, "90%": 300}, "percent_of_heat_by_frequency_cm-1": {"0 to 50": 33, "50 to 100": 33, "100 to 150": 10, "150 to 200": 7, "200 to 250": 4, "250 to 300": 3, "300 to 350": 3, "350 to 400": 1, "400 to 450": 1, "over 450": 5}, "percent_of_heat_by_branch": {"1": 26, "2": 21, "3": 23, "4": 3, "5": 2, "6": 4, "7 to 36": 21}, "modes_that_carry_the_most_heat": [{"branch": 3, "at": "q = (1/9, 0, 0)", "equivalent_wavevectors": 2, "frequency_cm-1": 49, "speed_km_per_s": 6.1, "lifetime_ps": 22, "percent_of_heat": 3.7}, {"branch": 1, "at": "q = (1/9, 1/9, 0)", "equivalent_wavevectors": 4, "frequency_cm-1": 30, "speed_km_per_s": 2.9, "lifetime_ps": 57, "percent_of_heat": 3.3}, {"branch": 3, "at": "q = (0, 0, 1/9)", "equivalent_wavevectors": 2, "frequency_cm-1": 50, "speed_km_per_s": 6.5, "lifetime_ps": 16, "percent_of_heat": 2.8}, {"branch": 3, "at": "q = (0, 1/9, 0)", "equivalent_wavevectors": 2, "frequency_cm-1": 41, "speed_km_per_s": 6.2, "lifetime_ps": 20, "percent_of_heat": 2.7}, {"branch": 1, "at": "q = (0, 1/9, 1/9)", "equivalent_wavevectors": 4, "frequency_cm-1": 35, "speed_km_per_s": 3.3, "lifetime_ps": 31, "percent_of_heat": 2.4}, {"branch": 2, "at": "q = (0, 0, 1/9)", "equivalent_wavevectors": 2, "frequency_cm-1": 28, "speed_km_per_s": 3.8, "lifetime_ps": 35, "percent_of_heat": 2.0}, {"branch": 3, "at": "q = (0, 1/9, 1/9)", "equivalent_wavevectors": 4, "frequency_cm-1": 63, "speed_km_per_s": 5.8, "lifetime_ps": 8.2, "percent_of_heat": 1.9}, {"branch": 1, "at": "q = (0, 0, 1/9)", "equivalent_wavevectors": 2, "frequency_cm-1": 26, "speed_km_per_s": 3.4, "lifetime_ps": 37, "percent_of_heat": 1.8}], "heat_capacity_weighted_anharmonic_linewidth_percent_of_frequency": 4.2, "cubic_forces_at_classical_thermal_displacements_percent_of_harmonic": 20, "four_phonon_percent_of_heat_carrying_phonons_scattering": 8, "tunnelling_percent_of_conductivity": 15}, "structure": {"cell": {"a": 4.654, "b": 5.629, "c": 5.013, "beta": 90.14}, "sites": [["Fe", "2e", 0, 0.165, 0.25], ["Ta", "2f", 0.5, 0.6782, 0.25], ["O", "4g", 0.2316, 0.1159, 0.9153], ["O", "4g", 0.2755, 0.3873, 0.4228]], "relaxed_in": "r²SCAN+U (U = 2.5 eV on Fe)", "starting_structure": "a calculated one from the Alexandria database"}, "ground_state": {"method": "r²SCAN+U", "program": "dft", "energy_above_hull_meV_per_atom": 0, "magnetic_order": "antiferromagnetic"}, "notes_on_the_results": {"notes": ["The conductivity would be 7% higher without four-phonon scattering, and unchanged in the relaxation-time approximation.", "Our own correction for the longest sound waves, which phono3py's mesh samples poorly, gives 12% of the conductivity.", "The grains' walls are taken to scatter every phonon. The conductivity in grains includes 0.67 W/(m K) of tunnelling, which was calculated again with the walls' scattering added to the modes' widths. The values by axis within one grain include tunnelling.", "Tunnelling isn't calculated again for the mean values without four-phonon scattering and with one isotope of each element, but is held at 0.67 W/(m K).", "By the fitted force constants, the lowest optical mode at Γ is 115 cm⁻¹, moving the atoms mostly along a, with 89% of its kinetic energy on Ta; and the lowest mode of the waves that double the cell, at q = (0, 1/2, 0), is 69 cm⁻¹, moving the atoms mostly along a, with 77% of its kinetic energy on Ta and 16% on Fe. A mode can be low because its atoms are heavy, so these shares needn't show which atom is held most loosely.", "At 600 K its phonons are strongly damped. Heat then also shifts their frequencies, which is left out, and can change the value by a third or more.", "A separate calculation of its harmonic spectrum, by frozen waves, found no imaginary mode at its own wavevectors."]}, "run_times": {"this_property": ["Drawing of randomly displaced supercells: 2 s on 4 vCPUs (AMD EPYC).", "r²SCAN+U single point, 62 runs (spin-polarised): from 22 s (120 atoms, 2 k-points) to 56 s (120 atoms, 6 k-points) on 16 vCPUs, summing to 36 min.", "PBEsol+U single point (24 atoms, 36 k-points, spin-polarised): 17 s on 4 vCPUs (AMD EPYC).", "PBEsol+U single point (24 atoms, 150 k-points, spin-polarised): 25 s on 16 vCPUs (Intel Xeon).", "PBEsol+U relaxation (24 atoms, 36 k-points, spin-polarised, 6 steps): 12 s on 16 vCPUs (AMD EPYC).", "PBEsol+U single point with band energies, 3 runs (24 atoms, 150 k-points, spin-polarised): from 22 s (bands at 45 k-points) to 37 s (bands at 90 k-points) on 16 vCPUs (AMD EPYC), summing to 86 s.", "PBEsol+U DFPT permittivity and Born charges with their ground state (24 atoms, 75 k-points, further k-points of its own for the field's response, spin-polarised): 78 s on 16 vCPUs (AMD EPYC).", "phono3py and FourPhonon, phonon Boltzmann transport with three-phonon scattering and randomly sampled four-phonon processes, after a fit of force constants to given forces (12 atoms, 729 three-phonon q-points): 5.7 min on 16 vCPUs (AMD EPYC).", "Together these used 12 vCPU-hours."]}}